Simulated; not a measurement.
{"formula": "BaZnIn2Sn", "space_group": "I4mm", "property": "relaxed structure and formation energy", "method": {"name": "r²SCAN", "program": "dft", "known_error": "On alloys and other crystals with few anions or none in our tests, it missed measured formation enthalpies by 0.05 eV per atom and volumes by 1.5% on average. Its competing phases and elements may have used one too. Put on one zero, their energies agreed within 0.13 meV per atom in nine of ten, but about one magnetic run in fifty ended in another state."}, "notes": ["A learned potential took the relaxation's first steps, and DFT finished it. No distortion of lower symmetry was looked for, except any that an order of spins or orbitals brings, so the crystal may be unstable against one.", "The values with spin–orbit coupling rest on a further run, with no atom moved. All the others leave it out.", "The hull is built from a list of measured and predicted phases of these elements, in the same method. Most of those were relaxed by a learned potential and then loosely by DFT, which in a few left the potential's cell as it was.", "The states at the Fermi level are averaged over about 0.1 eV.", "Our list of phases has no other structure of this formula, so none was compared.", "r²SCAN puts grey tin, the reference for Sn, about 0.1 eV per atom too far below white tin, the metal (against the real difference in Mehl et al., arXiv:2010.07168). So a metal's formation energy can be about 0.1 eV too high for each Sn atom, as our fit to measured intermetallics also finds, with a wide scatter. That changes its energy above the hull only where elemental Sn is a competing phase."], "values": {"formation_energy_eV_per_atom": -0.483, "energy_above_hull_meV_per_atom": 7, "cohesive_energy_eV_per_atom": 2.8, "band_gap_eV": 0.0, "states_at_fermi_level_per_eV_per_atom": 0.21, "unenhanced_sommerfeld_coefficient_mJ_per_K2_per_mol_of_atoms": 0.5, "density_g_per_cm3": 6.58, "volume_Å3_per_atom": 27.83, "magnetic_order": "none", "formation_energy_with_spin_orbit_eV_per_atom": -0.486, "band_gap_with_spin_orbit_eV": 0.0, "states_at_fermi_level_with_spin_orbit_per_eV_per_atom": 0.21, "dimensions_of_bonding": 3, "is_polar": true, "nearest_neighbours_Å": {"Zn–Sn": 2.69, "Zn–In": 2.78, "Ba–Sn": 3.66}, "neighbours": {"Ba": "4 Sn at 3.66 Å, 8 In (4 at 3.73 and 4 at 3.87 Å) and 4 Zn at 3.77 Å", "Zn": "1 Sn at 2.69 Å, 4 In at 2.78 Å and 4 Ba at 3.77 Å", "In": "2 Zn at 2.78 Å, 2 Sn at 3.04 Å, 4 In at 3.46 Å and 4 Ba (2 at 3.73 and 2 at 3.87 Å) [distorted cuboctahedron]", "Sn": "1 Zn at 2.69 Å, 4 In at 3.04 Å and 4 Ba at 3.66 Å"}, "lowest_mixture_of_other_formulas": [{"formula": "BaIn4", "space_group": "I4/mmm", "share_of_atoms": 0.5, "formation_energy_eV_per_atom": -0.513, "structure_is_from": "the Materials Project"}, {"formula": "BaZn2Sn2", "space_group": "P4/nmm", "share_of_atoms": 0.5, "formation_energy_eV_per_atom": -0.467, "structure_is_from": "the Materials Project"}], "energy_above_that_mixture_meV_per_atom": 7}, "structure": {"cell": {"a": 4.89, "c": 11.639}, "sites": [["Ba", "2a", 0, 0, 0], ["Zn", "2a", 0, 0, 0.3719], ["In", "4b", 0, 0.5, 0.2579], ["Sn", "2a", 0, 0, 0.6034]], "relaxed_in": "r²SCAN", "before_relaxation": {"source": "a guess, made by putting other elements into another crystal's structure, and relaxing or resizing it with learned potentials", "space_group": "I4mm", "cell": {"a": 4.888, "c": 11.581}, "sites": [["Ba", "2a", 0, 0, 0], ["Zn", "2a", 0, 0, 0.3721], ["In", "4b", 0, 0.5, 0.2603], ["Sn", "2a", 0, 0, 0.6035]]}}, "notes_on_the_results": {"notes": ["The formation energy is relative to bcc Ba, hcp Zn, tetragonal In and grey Sn.", "The relaxed crystal is itself among the listed phases, one built by analogy with a form of BaAgIn₂Sn.", "No moments survive from a start with parallel spins.", "Its electrons could fill whole bands, but these overlap the next by at least 1.00 eV."]}, "run_times": {"relaxation_and_ground_state": ["The learned potential PET-MAD, first guess at the structure, which DFT may not use (5 atoms): 8 s on 4 vCPUs (AMD EPYC).", "r²SCAN single point, 4 runs (5 atoms): from 10 s (243 k-points, light settings) to 16 s (600 k-points) on 4 vCPUs (AMD EPYC), summing to 53 s.", "r²SCAN relaxation (5 atoms, 256 k-points, 6 steps): 25 s on 4 vCPUs (AMD EPYC).", "r²SCAN single point with band energies (5 atoms, 400 k-points, bands at 153 k-points): 38 s on 4 vCPUs (AMD EPYC).", "r²SCAN single point with density of states (5 atoms, 147 k-points, 1,176-point k-mesh for the density of states): 23 s on 4 vCPUs (AMD EPYC).", "r²SCAN+SOC single point with density of states (5 atoms, 147 k-points, 1,176-point k-mesh for the density of states): 15 s on 16 vCPUs (AMD EPYC).", "Together these used 14 vCPU-minutes."]}}